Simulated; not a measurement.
{"formula": "InCr(BF4)2", "space_group": "C2/m", "property": "altermagnetism and spin splitting", "method": {"name": "r²SCAN+U (U = 1 eV on Cr)", "program": "dft", "known_error": "Its classing of a given order agreed with a second analysis for all 137 antiferromagnets in our tests, so it is as sure as the calculated order and structure."}, "notes": ["The remaining notes are on the crystal's structure and ground state.", "r²SCAN+U can choose the wrong magnetic order, or give one to a crystal that really has none."], "caution": "The crystal's structure or ground state is in some doubt; see the notes after the results.", "values": {"is_altermagnet": false, "largest_spin_moment_within_a_sphere_μB": 3.63}, "structure": {"cell": {"a": 12.28, "b": 5.204, "c": 5.857, "beta": 108.36}, "sites": [["In", "2a", 0, 0, 0], ["Cr", "2c", 0, 0, 0.5], ["B", "4i", 0.337, 0, 0.2581], ["F", "4i", 0.224, 0, 0.112], ["F", "4i", 0.4126, 0, 0.123], ["F", "8j", 0.1415, 0.2802, 0.5917]], "relaxed_in": "r²SCAN+U (U = 1 eV on Cr)", "starting_structure": "a calculated one from the Alexandria database"}, "ground_state": {"method": "r²SCAN+U", "program": "dft", "energy_above_hull_meV_per_atom": 102, "magnetic_order": "antiferromagnetic"}, "notes_on_the_results": {"notes": ["In the calculated order, spins are parallel out to 5.20 Å, and opposed in all of the Cr–Cr pairs at 5.86 Å and in all at 6.67 Å. The real crystal's pattern can be another.", "It isn't an altermagnet, since a translation takes one spin's atoms to the other's, which makes the two spins' bands the same at every k-point. None of the orders that were searched is one.", "The remaining notes are on the crystal's structure and ground state.", "The crystal's relaxation began in space group P-3m1 with 12 atoms in the primitive cell, and didn't keep that symmetry.", "The lowest calculated mixture of competing phases rests on the fitted energy of Cr, with which that metal's compounds are usually off by 0.1 eV for each of its atoms, and seldom by over 0.3. Alloys and other metal-rich compounds of Cr are left out in r²SCAN+U, and one of them might lower the mixture.", "The ground state's Fermi level lies about 0.2 eV above a gap of about 0.8 eV, with 2 electrons between them for every 24 atoms, and about 0.7 eV below a gap of about 0.4 eV, with 2 holes between them for every 24 atoms.", "The crystal comes out as a metal with its U, which suits insulators: a U favours moments, and an order of charges or orbitals that would open a gap can be missed."]}}